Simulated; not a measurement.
{"formula": "La0.65Y0.35NbO4", "space_group": "C2/c", "property": "random alloy", "of": {"alloy": "La1-xYxNbO4", "x": 0.35}, "method": {"name": "r²SCAN on a special quasirandom cell of 120 atoms, at 0 K and without the entropy of mixing; the gap is HSE06's without spin–orbit coupling, self-consistent on one k-point, plus what a dense mesh adds in the end members, and with degenerate band edges averaged", "program": "The DFT code, and icet 4.0 for the arrangement", "known_error": "In our tests on 35 oxides of early transition metals to which it gave over 4 eV, HSE06's gap was always wider than the measured one, mostly an edge of absorption, by 1.0 eV on average; in 15 alloys, mostly of tetrahedral semiconductors, its bowing was 0.2 eV off on average."}, "notes": ["A point with no name holds a band edge of an end member, and in the alloy may lie on a valley's slope.", "In our tests two codes' mixing energies differed by up to 1.3 meV per atom, which here would be 0.03 eV in the interaction parameter.", "The distances are means over each shared site's 8 nearest atoms.", "Coordinates of k are in the reciprocal axes of the conventional cell."], "structure": {"cell": {"a": 7.296, "b": 11.363, "c": 5.191, "beta": 131.67}, "sites": [[{"La": 0.65, "Y": 0.35}, "4e", 0, 0.1286, 0.25], ["Nb", "4e", 0, 0.6077, 0.25], ["O", "8f", 0.1538, 0.293, 0.6611], ["O", "8f", 0.2415, 0.4665, 0.1859]], "relaxed_in": "r²SCAN", "starting_structure": "one between the relaxed LaNbO4 and YNbO4, both begun in the structure of LaNbO4, which is a measured one from the Crystallography Open Database"}, "values": {"band_gap_eV": 5.31, "band_gap_with_spin_orbit_eV": 5.31, "gap_type": "indirect", "valence_top_at": "Γ", "conduction_bottom_at": "zone-boundary point k = (0, 1, 0)", "least_direct_gap_eV": 5.39, "gaps_to_the_conduction_edge_at_other_points_eV": {"near k = (0.11, 0.01, 0.38)": 5.36, "near k = (0.01, 0, 0.31)": 5.45, "near k = (0.8, 0, −0.34)": 5.55}, "bowing_at_this_x_eV": 0.07, "end_members_gaps_in_this_structure_eV": {"LaNbO4": 5.37, "YNbO4": 5.24}, "mixing_energy_meV_per_atom": 9.2, "interaction_parameter_eV_per_shared_site": 0.243, "formation_energy_eV_per_atom": -3.429, "density_g_per_cm3": 5.75, "volume_Å3_per_atom": 13.39, "volume_above_vegards_law_percent": 0.1, "mean_nearest_neighbour_distances_Å": {"La–O": 2.49, "Y–O": 2.39}}, "ground_state": {"method": "r²SCAN", "program": "dft", "energy_above_hull_meV_per_atom": 9}, "notes_on_the_results": {"notes": ["The structure is the supercell's average, in LaNbO4's symmetry, and the atoms lie up to 0.16 Å from its sites. A learned potential took the relaxation's first steps, and DFT finished it.", "The formation energy is relative to double hcp La, hcp Y (ferromagnetic in r²SCAN, unlike the real metal; the moments lower that metal by about 40 meV per Y atom), bcc Nb and O₂ molecules."]}, "run_times": {"this_property": ["r²SCAN single point, 6 runs (12 atoms): from 9 s (80 k-points) to 14 s (288 k-points) on 4 vCPUs, summing to 65 s.", "r²SCAN relaxation, 2 runs (12 atoms): 10 s (60 k-points, 8 steps) and 16 s (75 k-points, 6 steps) on 4 vCPUs.", "r²SCAN relaxation (120 atoms, 2×2×2 k-mesh, 6 steps): 2.0 min on 16 vCPUs (AMD EPYC).", "r²SCAN single point with band energies, 7 runs (12 atoms): from 6 s (10 k-points, bands at 6 k-points) to 17 s (60 k-points, bands at 119 k-points) on 4 vCPUs, summing to 62 s.", "r²SCAN single point with band energies, 2 runs: 7 s (12 atoms, 75 k-points, bands at 111 k-points) and 60 s (120 atoms, 1 k-point, bands at 10 k-points) on 16 vCPUs (AMD EPYC).", "The learned potential PET-MAD, first guess at the structure, which DFT may not use (12 atoms): 11 s on 4 vCPUs (Intel Xeon).", "The learned potential PET-MAD, relaxations of the shaken end members, with the choice of their supercell (120 atoms): 34 s on 4 vCPUs (Intel Xeon).", "HSE06 single point with band energies, 4 runs (12 atoms, bands at 6 k-points): from 16 s (32 k-points) to 25 s (10 k-points) on 16 vCPUs (AMD EPYC), summing to 75 s.", "icet and the learned potential PET-MAD, search for a special quasirandom structure, and its relaxation to start DFT from (120 atoms): 49 s on 4 vCPUs (Intel Xeon).", "r²SCAN+SOC single point with band energies, 2 runs (12 atoms, 10 k-points, bands at 6 k-points): 11 to 13 s each on 4 vCPUs (AMD EPYC).", "HSE06 single point with unfolded bands (120 atoms, 1 k-point, bands at 6 k-points): 69 min on 16 vCPUs (AMD EPYC).", "Together these used 20 vCPU-hours.", "Its runs, timed or not, include those on its pure end members."]}}